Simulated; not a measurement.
{"formula": "Ac2MgSnO6", "space_group": "P2_1/c", "property": "relaxed structure and formation energy", "method": {"name": "r²SCAN", "program": "dft", "known_error": "On oxides and halides in our tests, it missed measured formation enthalpies by 0.07 eV per atom and volumes by 1% on average."}, "notes": ["A learned potential took the relaxation's first steps, and DFT finished it. No distortion of lower symmetry was looked for, except any that an order of spins or orbitals brings, so the crystal may be unstable against one.", "The values with spin–orbit coupling rest on a further run, with no atom moved. All the others leave it out.", "The hull is built from a list of measured and predicted phases of these elements, in the same method. Most of those were relaxed by a learned potential and then loosely by DFT, which in a few left the potential's cell as it was.", "A label such as O1 counts that element's sites, in the structure's order.", "Through its 6 O, Mg shares faces with 2 Ac, edges with 6 Ac, and corners with 6 Sn. Through its 9 O, Ac shares faces with 1 Mg and 1 Sn, edges with 3 Mg, 6 Ac and 3 Sn, and corners with 6 Ac. Through its 6 O, Sn shares faces with 2 Ac, edges with 6 Ac, and corners with 6 Mg.", "The formation energy is relative to hcp Mg, fcc Ac, grey Sn and O₂ molecules.", "Our list of phases has no other structure of this formula, so none was compared.", "Actinium has no stable isotope, so this crystal is radioactive.", "The gap in r²SCAN is typically 20 to 30% too narrow, by our tests."], "structure": {"cell": {"a": 5.771, "b": 5.756, "c": 9.972, "beta": 125.32}, "sites": [["Mg", "2a", 0, 0, 0], ["Ac", "4e", 0.2439, 0.0218, 0.7497], ["Sn", "2d", 0.5, 0, 0.5], ["O", "4e", 0.1885, 0.2235, 0.4621], ["O", "4e", 0.2389, 0.7254, 0.4617], ["O", "4e", 0.3221, 0.0123, 0.2516]], "relaxed_in": "r²SCAN", "before_relaxation": {"source": "a calculated one from the Alexandria database", "space_group": "P2_1/c", "cell": {"a": 5.812, "b": 5.833, "c": 10.065, "beta": 125.24}, "sites": [["Mg", "2a", 0, 0, 0], ["Ac", "4e", 0.242, 0.031, 0.7496], ["Sn", "2d", 0.5, 0, 0.5], ["O", "4e", 0.1775, 0.2163, 0.4584], ["O", "4e", 0.2414, 0.7185, 0.4572], ["O", "4e", 0.3292, 0.0193, 0.2514]]}}, "values": {"formation_energy_eV_per_atom": -3.072, "energy_above_hull_meV_per_atom": 0, "cohesive_energy_eV_per_atom": 5.98, "band_gap_eV": 4.51, "gap_is_direct": false, "least_direct_gap_eV": 4.74, "density_g_per_cm3": 8.52, "volume_Å3_per_atom": 13.51, "magnetic_order": "none", "formation_energy_with_spin_orbit_eV_per_atom": -3.066, "band_gap_with_spin_orbit_eV": 4.49, "least_direct_gap_with_spin_orbit_eV": 4.67, "dimensions_of_bonding": 3, "is_polar": false, "nearest_neighbours_Å": {"Sn–O": 2.06, "Mg–O": 2.08, "Ac–O": 2.52}, "neighbours": {"Mg": "6 O (4 at 2.08 and 2 at 2.09 Å) [MgO₆ octahedron]", "Ac": "9 O at 2.52 to 3.11 Å [3 more O at 3.26 to 3.33 Å]", "Sn": "6 O at 2.06 Å [SnO₆ octahedron]", "O1": "1 Sn at 2.06 Å, 1 Mg at 2.08 Å and 3 Ac (1 at 2.57, 1 at 2.74 and 1 at 2.93 Å)", "O2": "1 Sn at 2.06 Å, 1 Mg at 2.08 Å and 3 Ac (1 at 2.56, 1 at 2.74 and 1 at 2.94 Å)", "O3": "1 Sn at 2.06 Å, 1 Mg at 2.09 Å and 3 Ac (1 at 2.52, 1 at 2.72 and 1 at 3.11 Å)"}, "shortest_distances_of_other_pairs_Å": {"Mg–Ac": 3.42, "Ac–Sn": 3.42}, "lowest_mixture_of_other_formulas": [{"formula": "Ac2Sn2O7", "space_group": "Fd-3m", "share_of_atoms": 0.55, "formation_energy_eV_per_atom": -2.761, "structure_is_by_analogy": true}, {"formula": "Ac2O3", "space_group": "P-3m1", "share_of_atoms": 0.25, "formation_energy_eV_per_atom": -3.6, "structure_is_from": "the Materials Project"}, {"formula": "MgO", "space_group": "Fm-3m", "share_of_atoms": 0.2, "formation_energy_eV_per_atom": -2.973, "structure_is_from": "the Materials Project"}], "energy_above_that_mixture_meV_per_atom": -59}, "notes_on_the_results": {"notes": ["The relaxed crystal is itself among the listed phases, one from Alexandria.", "No moments survive from a start with parallel spins.", "The band gap is indirect, from the zone-boundary point k = (0.5, 0, 0) to Γ. The least direct gap lies at Γ. Here k is in the reciprocal axes of the conventional cell."]}, "run_times": {"relaxation_and_ground_state": ["The learned potential PET-MAD, first guess at the structure, which DFT may not use (20 atoms): 12 s on 4 vCPUs (AMD EPYC).", "r²SCAN single point, 2 runs (20 atoms): 23 s (24 k-points) and 79 s (36 k-points, spin-polarised) on 4 vCPUs (Intel Xeon).", "r²SCAN single point (20 atoms, 150 k-points): 16 s on 16 vCPUs (Intel Xeon).", "r²SCAN relaxation (20 atoms, 36 k-points, 8 steps): 58 s on 16 vCPUs (Intel Xeon).", "r²SCAN single point with band energies (20 atoms, 36 k-points, bands at 97 k-points): 43 s on 16 vCPUs (Intel Xeon).", "r²SCAN single point with band energies (20 atoms, 36 k-points, bands at 20 k-points): 26 s on 4 vCPUs (Intel Xeon).", "r²SCAN+SOC single point with band energies (20 atoms, 24 k-points, bands at 14 k-points): 1.9 min on 16 vCPUs (Intel Xeon).", "Together these used 70 vCPU-minutes."]}}